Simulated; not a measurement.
{"formula": "Y3Fe3Bi", "space_group": "P6_3/m", "property": "orbital make-up of the electronic states", "method": {"name": "r²SCAN, with Löwdin's projections of the states", "program": "our DFT code", "known_error": "In our tests on 61 crystals, our DFT code and VASP agreed within 0.05 eV on a centre and 1 point on a share nine times in ten, but another choice of orbitals often changes a share by 10 to 60% of itself, and typically moves a centre by 0.1 eV, or by 0.3 for an early metal's d and 0.7 for a metal's p."}, "notes": ["Our DFT code projects the states on free atoms' orbitals, made orthogonal by Löwdin's method, and our own script averages over energy, so counts and shares are approximate.", "A shell's centre is the mean energy of the middle 80% of its filled states, over all its element's atoms, and its marks are the means around their 10% and 90% points. Its count includes its share of the bonds, so a formally empty shell has one too.", "Energies are from the Fermi level, and states are counted down to −12 eV, or −17 for Y 4d, Bi 6s and Bi 6p. A shell may have gaps between its marks, so its centre is a mean and needn't be a level. Weight in a distant band can pull a mark far out, and the centre too.", "Densities of states are of both spins, and are converged to about 5%, except beside narrow peaks and in dips. Those at the Fermi level are averaged over about 0.1 eV, so beside a steep edge they take in its tail.", "The rest of the states lies in shells that aren't named, such as most elements' outer s, or in no orbital, as between the atoms. Most metals' empty p shells aren't projected on, so their neighbours' counts and shares take in part of that weight.", "The d shell of Y is wide enough to take in part of the neighbours' states, so its weight in the filled states and at the Fermi level can be too high.", "These states are calculated without spin–orbit coupling, which would split Bi 6p.", "The remaining notes are on the crystal's structure and ground state.", "r²SCAN puts the magnetic metals Cr, Fe and Co too low in energy beside many of their compounds, so one that has been made can seem unstable, most of all where that element is among its competing phases.", "r²SCAN can give a metal moments that are too large, or that the real one lacks, and can choose the wrong order."], "structure": {"cell": {"a": 9.278, "c": 4.335}, "sites": [["Y", "6h", 0.3979, 0.0813, 0.25], ["Fe", "6h", 0.0221, 0.8654, 0.25], ["Bi", "2c", "1/3", "2/3", 0.25]], "relaxed_in": "r²SCAN", "starting_structure": "a calculated one from the Alexandria database"}, "values": {"filled_shells": {"Y 4d": {"electrons_per_atom": 2.1, "centre_eV": -1.73, "lower_mark_eV": -4.5, "upper_mark_eV": -0.3}, "Fe 3d": {"electrons_per_atom": 6.7, "centre_eV": -2.53, "lower_mark_eV": -4.3, "upper_mark_eV": -0.8}, "Bi 6s": {"electrons_per_atom": 1.6, "centre_eV": -11.12, "lower_mark_eV": -11.3, "upper_mark_eV": -9.6}, "Bi 6p": {"electrons_per_atom": 3.8, "centre_eV": -2.71, "lower_mark_eV": -4.0, "upper_mark_eV": -1.2}}, "states_at_the_fermi_level_per_eV_per_atom": 0.63, "mean_states_per_eV_per_atom_in_ranges_from_the_fermi_level": {"−1.5 to 0 eV": 0.94, "−0.3 to 0 eV": 0.95, "0 to 0.3 eV": 0.6, "0 to 1.5 eV": 0.83}, "shares_at_the_fermi_level_percent": {"Y 4d": 43, "Fe 3d": 35, "Bi 6p": 5, "the rest": 17}, "states_at_the_fermi_level_per_eV_per_atom_of_its_element": {"Y 4d": 0.63, "Fe 3d": 0.52, "Bi 6s": 0.017, "Bi 6p": 0.21}}, "ground_state": {"method": "r²SCAN", "program": "our DFT code", "energy_above_hull_meV_per_atom": 111, "magnetic_order": "ferromagnetic"}, "notes_on_the_results": {"notes": ["Within 1.5 eV of the Fermi level the density of states, per eV and atom and averaged over about 0.1 eV, is highest (1.44) at −1.20 eV. It stays above half of that from −1.83 to −0.78 eV, which reaches beyond those 1.5 eV. Within 1.5 eV of the Fermi level it is lowest (0.53) at −0.55 eV."]}, "run_times": {"this_property": ["Our DFT code, r²SCAN single point with density of states (14 atoms, 200 k-points, 960-point k-mesh for the density of states, spin-polarised): 77 s on 16 vCPUs (Intel Xeon)."]}}